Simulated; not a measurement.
{"formula": "Lu2Ge2O7", "space_group": "C2/m", "property": "lattice thermal conductivity", "of": {"temperature_K": 300}, "method": {"name": "harmonic phonons by finite displacements in r²SCAN", "program": "Our DFT code for the forces and phonopy 4.13 for the interpolation, with our own scripts for the force constants and sums", "known_error": "In our tests of r²SCAN, 11 of 136 crystals with a measured structure had an imaginary mode, and in 7 crystals whose lowest mode was at 20i to 73i cm⁻¹, VASP's lay within 9 cm⁻¹ of it."}, "notes": ["Wavevectors q are in the reciprocal axes of the conventional cell.", "The remaining notes are on the crystal's structure and ground state.", "The gap in r²SCAN is typically 20 to 30% too narrow, by our tests."], "caution": "Some of these results are doubtful; see the notes after them.", "structure": {"cell": {"a": 6.862, "b": 8.99, "c": 4.953, "beta": 102.37}, "sites": [["Lu", "4g", 0, 0.3071, 0], ["Ge", "4i", 0.231, 0, 0.4084], ["O", "2c", 0, 0, 0.5], ["O", "4i", 0.4023, 0, 0.7252], ["O", "8j", 0.2398, 0.1606, 0.211]], "relaxed_in": "r²SCAN", "starting_structure": "a calculated one from the Alexandria database"}, "values": {"conductivity_W_per_m_K": null}, "ground_state": {"method": "r²SCAN", "program": "our DFT code", "energy_above_hull_meV_per_atom": 28, "magnetic_order": "none"}, "notes_on_the_results": {"notes": ["No conductivity was calculated, since the Boltzmann equation needs every phonon to be real.", "There are imaginary modes at 2 of the 6 wavevectors that were calculated. The lowest calculated mode is 44i cm⁻¹ at q = (0, 0, 1/2). It has 74% of its kinetic energy on O, 14% on Lu and 11% on Ge. O moves furthest. So the crystal would distort at 0 K, unless zero-point motion prevents it. Heat can make such a structure stable, which harmonic phonons can't show.", "The remaining notes are on the crystal's structure and ground state.", "The crystal lies 28 meV per atom above another structure of this formula, one built by analogy with a form of Ho₂Ge₂O₇, in space group Fd-3m.", "Another structure of this formula, a measured one (COD 1563634) in space group P4_12_12, lies 9 meV per atom below the crystal."]}, "run_times": {"this_property": ["Our DFT code, r²SCAN single point, 23 runs (11 atoms, 96 k-points): 14 to 23 s each on 4 vCPUs (AMD EPYC), summing to 8.1 min.", "Our DFT code, r²SCAN single point, 67 runs (22 atoms, 48 k-points): 11 to 30 s each on 16 vCPUs, summing to 17 min.", "Our DFT code, r²SCAN DFPT permittivity and Born charges with their ground state (11 atoms, 75 k-points, further k-points of its own for the field's response): 12 s on 16 vCPUs (AMD EPYC).", "phonopy, phonon spectrum and thermal properties from given force constants (11 atoms): 4 s on 4 vCPUs (AMD EPYC).", "phonopy, phonon density of states from given force constants (11 atoms): 2 s on 4 vCPUs (AMD EPYC).", "Together these used 5.0 vCPU-hours."]}}